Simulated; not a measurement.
{"formula": "Ag2ZnZr2F14", "space_group": "C2/m", "property": "surface energy and band edges", "of": {"face": "(1 1 1)", "terminations": ["AgF, with 2 F at 0.35 Å beneath it as cut", "F, with F at 0.31 Å and Zr at 0.57 Å beneath it as cut"]}, "method": {"name": "r²SCAN on a slab", "program": "dft"}, "notes": ["The slab's two sides differ, so its energy and stress are their means, and any pair of numbers is in the order of the terminations.", "The slab is bare and stoichiometric. A learned potential (PET-OMat) chose its cut.", "The remaining notes are on the crystal's structure and ground state.", "A crystal with this formula and space group has been made, but this one began from another, predicted structure, and needn't have the same arrangement of atoms.", "r²SCAN can choose the wrong magnetic order, or give one to a crystal that really has none."], "caution": "Some of these results are doubtful; see the notes after them.", "values": {"mean_surface_energy_J_per_m2": null, "ionisation_energy_eV": null, "electron_affinity_eV": null}, "structure": {"cell": {"a": 9.022, "b": 6.643, "c": 9.157, "beta": 91}, "sites": [["Ag", "4i", 0.1915, 0, 0.3881], ["Zn", "2a", 0, 0, 0], ["Zr", "4i", 0.392, 0, 0.7947], ["F", "2b", 0, 0.5, 0], ["F", "2c", 0, 0, 0.5], ["F", "4i", 0.1926, 0, 0.8866], ["F", "4i", 0.4011, 0, 0.2872], ["F", "8j", 0.0846, 0.202, 0.1428], ["F", "8j", 0.1835, 0.32, 0.3796]], "relaxed_in": "r²SCAN", "starting_structure": "a calculated one from the Alexandria database", "slab": {"atoms": 190, "thickness_A": 23.0, "surface_cell": {"a": 10.8, "b": 11.2, "gamma": 80.5}}}, "ground_state": {"method": "r²SCAN", "program": "dft", "energy_above_hull_meV_per_atom": 7, "magnetic_order": "antiferromagnetic"}, "notes_on_the_results": {"notes": ["As cut, the slab has an electric field inside, from a polar cut or from charge that passes between its sides, and it wasn't relaxed. Another termination of this face needn't have one. Such a field tilts a slab's levels, and makes its energy depend on its thickness. So its figures are unreliable, and none is given as a value.", "The cut breaks 5.0 Ag–F (2.12 to 2.13 Å), 3.4 Zr–F (2.07 to 2.10 Å) and 1.7 Zn–F (2.01 Å) bonds per nm², besides 5.0 Ag–F (2.67 to 2.78 Å) contacts, for the two new faces together.", "The remaining notes are on the crystal's structure and ground state.", "Without a U, the gap in r²SCAN of a compound with moments on an open d shell can be several times too narrow."], "on_the_method": {"known_error": "None applies, since it gives no value."}}, "run_times": {"this_property": ["The learned potential PET-OMat, first guess at the structure, which DFT may not use (38 atoms): 12 s on 4 vCPUs (AMD EPYC).", "The learned potential PET-OMat, screening and relaxations of candidate slabs, 6 runs: from 14 s (at most 96 atoms) to 17 min (at most 200 atoms, 9 faces) on 16 vCPUs (AMD EPYC), summing to 36 min.", "r²SCAN relaxation in a fixed cell, 9 runs (spin-polarised, cell with vacuum): from 81 s (76 atoms, 6 k-points, 7 steps) to 33 min (190 atoms, 6 k-points, 12 steps) on 16 vCPUs, summing to 69 min.", "r²SCAN relaxation in a fixed cell (114 atoms, 28 k-points, spin-polarised, cell with vacuum, 6 steps): 9.5 min on 32 vCPUs (Intel Xeon).", "r²SCAN single point, 24 runs (spin-polarised): from 18 s (38 atoms, 24 k-points) to 23 min (114 atoms, 40 k-points, cell with vacuum) on 16 vCPUs, summing to 1.9 h.", "r²SCAN single point, 2 runs (114 atoms, 50 k-points, spin-polarised, cell with vacuum): 7.2 to 12 min each on 32 vCPUs.", "r²SCAN single point with band energies, 4 runs (spin-polarised): from 13 s (38 atoms, 16 k-points, bands at 1 k-point) to 13 min (190 atoms, 9 k-points, bands at 14 k-points, cell with vacuum) on 16 vCPUs (AMD EPYC), summing to 32 min.", "HSE06 single point with band energies (38 atoms, 16 k-points, bands at 3 k-points, spin-polarised): 3.3 min on 32 vCPUs (Intel Xeon).", "HSE06 single point (114 atoms, 4 k-points, spin-polarised, cell with vacuum): 12 min on 16 vCPUs (AMD EPYC).", "HSE06 single point, 2 runs (76 atoms, 8 k-points, spin-polarised, cell with vacuum): 18 min each on 32 vCPUs (Intel Xeon).", "Together these used 106 vCPU-hours.", "These runs were for 7 cuts of its faces together."]}}